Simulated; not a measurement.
{"formula": "Cu4O3", "space_group": "I4_1/amd", "property": "relaxed structure and ground state", "method": {"name": "vdW-DF2", "program": "VASP 6.6.1", "in_general": "The crystal is relaxed with density functional theory in VASP, a plane-wave PAW code, using vdW-DF2, a nonlocal van der Waals functional, with spin. DFT starts from a learned potential's guess (PET-MAD or PET-OMat) where that lies near the starting structure, and from the starting structure too where the guess goes far. A few collinear magnetic orders are tried wherever a moment survives, and the relaxation keeps the starting symmetry unless such an order lowers it. All this is at 0 K, for perfectly ordered crystals, without zero-point energy, spin–orbit coupling or a Hubbard U. VASP gives the energies, forces and stresses, and our own optimiser moves the atoms and the cell, with the stress corrected for the finite cutoff.", "caveats": ["The ground state's runs didn't search the filling of the open d or f shell, so a state of lower energy, perhaps with a gap, may have been missed."]}, "caution": "Some of these results are doubtful; see the notes after them.", "values": {"volume_Å3_per_atom": 13.3, "density_g_per_cm3": 5.39, "formation_energy_eV_per_atom": -0.786, "band_gap_eV": 0.07, "least_direct_gap_eV": 0.28, "magnetic_order": "antiferromagnetic", "net_spin_moment_μB_per_formula_unit": 0.0, "largest_atomic_spin_moment_μB": 0.43}, "structure": {"origin_choice": 2, "cell": {"a": 6.087, "c": 10.054}, "sites": [["Cu", "8c", 0, 0, 0], ["Cu", "8d", 0, 0, 0.5], ["O", "4a", 0, 0.75, 0.125], ["O", "8e", 0, 0.25, 0.1401]], "relaxed_in": "vdW-DF2", "starting_structure": "a measured one from the Crystallography Open Database", "before_relaxation": {"space_group": "I4_1/amd", "origin_choice": 2, "cell": {"a": 5.837, "c": 9.932}, "sites": [["Cu", "8c", 0, 0, 0], ["Cu", "8d", 0, 0, 0.5], ["O", "4a", 0, 0.75, 0.125], ["O", "8e", 0, 0.25, 0.1327]]}}, "measured": ["Measured at an unlisted temperature: a = 5.837 Å and c = 9.932 Å (O’Keeffe and Bovin, American Mineralogist 63, 180, 1978; COD 9000603). The relaxed volume is 10.1% larger. In the measured cell, the relaxed fractional coordinates put every atom within 0.08 Å of its measured place."], "notes_on_the_results": {"notes": ["Relaxed Cu₄O₃: space group I4_1/amd, 14 atoms in the primitive cell, 13.30 Å³ per atom, 5.39 g/cm³", "Neighbours: Cu1 has 4 O (2 at 1.97 and 2 at 2.07 Å) [CuO₄ square, angles 82 to 98°]. Cu2 has 2 O at 1.88 Å (180° apart). O1 has 4 Cu at 1.97 Å. O2 has 4 Cu (2 at 1.88 and 2 at 2.07 Å). The shortest Cu–Cu distance is 3.04 Å.", "Formation energy: −0.786 eV per atom, from fcc Cu (space group Fm-3m) and O₂ molecules.", "Magnetism: antiferromagnetic, with no net moment. Spins are opposed in half of the Cu1–Cu1 pairs at 3.04 Å and in 3/4 at 3.31 Å. The moments within atomic spheres, whose radii are about 0.4 of each atom's shortest bond and so grow with it, are Cu1 ±0.43; O2 ±0.13 and 0.00 μB.", "This is the lowest state found from nine collinear starts. On the structure relaxed from parallel spins, rougher runs with fewer k-points give the states these energies in meV per magnetic atom, by the share of Cu1–Cu1 pairs that are opposed: this order (half at 3.05 Å, 3/4 at 3.31 Å and half at 5.87 Å), −17.6; all at 3.05 Å, half at 3.31 Å and all at 5.87 Å, −13.2; half at 3.05 Å, 1/4 at 3.31 Å and half at 5.87 Å, −11.3; all at 3.05 Å, half at 3.31 Å and none at 5.87 Å, −9.4; parallel (0.3 μB on Cu), 0. With each relaxed and with the full k-points, this state lies 16.8 meV per magnetic atom below parallel spins. The list leaves out further states, from −5.0 up. The atoms that count as magnetic here are half of the Cu.", "This order shifts atoms by up to 0.02 Å, which is averaged out in the structure above.", "Band gap (vdW-DF2): 0.07 eV, indirect. The least direct gap is 0.28 eV. That is in the zone of the magnetic cell, which is twice as large as the crystal's primitive cell and folds its bands."]}, "run_times": {"this_calculation": ["VASP, vdW-DF2 single point, 9 runs (14 atoms): from 55 s (3×3×3 k-mesh, spin-polarised, light settings) to 5.5 min (256 k-points, spin-polarised) on 16 vCPUs, summing to 26 min.", "VASP, vdW-DF2 single point, 6 runs (28 atoms, spin-polarised): from 3.8 min to 7.5 min (both of those: 64 k-points, light settings) on 32 vCPUs, summing to 31 min.", "The learned potential PET-OMat, finite-difference Hessian to precondition DFT's relaxation, 3 runs: from 8 s (14 atoms) to 13 s (28 atoms) on 4 vCPUs (AMD EPYC), summing to 33 s.", "VASP, vdW-DF2 relaxation, 2 runs (14 atoms, spin-polarised, 3 steps): 5.1 min (5×5×5 k-mesh) and 17 min (256 k-points) on 16 vCPUs (AMD EPYC).", "VASP, vdW-DF2 relaxation (28 atoms, 60 k-points, spin-polarised, 4 steps): 14 min on 32 vCPUs (AMD EPYC).", "VASP, vdW-DF2 single point with band energies (28 atoms, 128 k-points, bands at 112 k-points, spin-polarised): 28 min on 32 vCPUs (AMD EPYC).", "Together these used 52 vCPU-hours."]}}